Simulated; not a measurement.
{"material": "amorphous SiO₂/largely crystalline HfO₂ with an oxide layer of 75% Dy and 25% B", "family": "dipole layers between amorphous silica and largely crystalline hafnia", "design": {"dopant": "Dy", "codopant": "B", "share": 25}, "added_cations_1e14_per_cm2": {"B": 1.81, "Dy": 5.44}, "method": "Learned potentials made this structure. NEP89 quenched the two films, and PET-MAD relaxed them, and then, with every mass set to 25 u, melted the middle of the stack at 5000 K, held it at 3200 K for 4.5 ps, cooled it to 1400 K in 9 ps and then to 100 K, and relaxed it. r²SCAN in our DFT code at 500 eV (PAW, Γ point, dipole correction) then relaxed it for up to 12 steps, towards 0.12 eV/Å. Atoms tagged 0 stayed where the potentials put them, and those tagged 2 moved as one body. The undoped stacks' and crystalline oxides' values were calculated beforehand in our DFT code, with the same PAW files. A threshold shift is the vacuum step of a blank, which is the same stack with a layer of HfO₂, less this stack's. The learned potential is poor for open 4f shells, so it melted Y in place of Dy, and only the DFT relaxation tells the two apart. There Dy is trivalent, with its 4f electrons held in the core, so their levels are left out of the gap.", "check_against_measurements": "This method missed its check: for six elements, differences between mean shifts were 0.32 V off, where 0.25 was allowed and predicting no change gives 0.44. That supports a large change's direction, and not its size. The other quantities are unchecked. No measured shift was compared for B. Measured with Dy alone, in other stacks: about −0.25 V from a 1 nm cap, of which an unknown share reached the interface (Van Elshocht et al., Journal of Vacuum Science and Technology B 27, 209, 2009).", "limits": "There is no silicon channel, gate metal or fixed charge, and the layer was put at the interface by hand. The potentials have no explicit long-range electrostatics. PET-MAD's energies favour large dipoles more than r²SCAN's do, so it probably exaggerates differences between layers. The slab's free faces can set its gap. The melt's height is fixed by an assumed volume for each oxide, which the added thickness mostly repeats.", "note": "This is one small glass. Its step scatters from glass to glass by 0.6 to 1.2 V, depending on the layer, so only the mean of many is a prediction. A state's shares are as our DFT code divides it among the atoms, and another division would give other shares.", "caution": "Some of these results are doubtful; see the notes after them.", "zero_of_the_shifts": "The blank only adds HfO₂ to HfO₂, which should shift nothing, yet its vacuum step lies 0.26 ± 0.05 V from that of the stack with no layer, for an unknown cause. So the zero of these shifts is unsure by about that much, and those from the blank were mostly more negative than the measured ones. This layer's mean shift is negative from the blank and positive from the stack with no layer, so the calculation doesn't show which way it moves a threshold.", "threshold_shift_of_all_cells_V": {"mean": -0.259, "standard_error": 0.069, "cells": 128, "mean_from_the_stack_with_no_layer": 0.006}, "r2SCAN": {"vacuum_step_hafnia_less_silica_eV": -2.149, "slab_gap_eV": 4.097, "highest_filled_state_shares": {"O": 0.94, "Si": 0.02, "Hf": 0.01, "Dy": 0.02, "B": 0.01}, "lowest_empty_state_shares": {"O": 0.39, "Si": 0.0, "Hf": 0.61, "Dy": 0.0, "B": 0.0}, "threshold_shift_V": 0.469, "largest_force_left_eV_per_angstrom": 0.582, "dopants": {"B": {"effective_coordination_number": 2.92, "oxygen_bond_angstrom": 1.375, "share_of_its_oxygens_on_Si": 0.33, "share_of_its_oxygens_on_Hf": 0.5}, "Dy": {"effective_coordination_number": 4.96, "oxygen_bond_angstrom": 2.234, "share_of_its_oxygens_on_Si": 0.36, "share_of_its_oxygens_on_Hf": 0.68}}, "Si_O_Si_bridges": 42, "oxygens_on_one_Si": 12, "O_O_bonds": 0}, "structure_from_the_learned_potentials": {"cell_angstrom": [10.5, 10.5, 29.0], "elements": "O O Si O O Si O Si Si O O O Si O O O O O O O O O O Si O O O O O Si Si O Si Si O O O O Si O O O O Si Si O Si Si Si O O Si Si O Si O O O Si O O O Si O Si O O Si O O O Si O O Hf O O O Hf O Hf O O O O O O Hf O O Hf O O O O O Hf O Hf O Hf O Hf O Hf Hf O Hf Hf Hf O Hf O O Hf O O Hf O Hf O Hf O O O O O O O O Hf Hf O Hf O O O O Hf O Hf O O O O Dy B O O O B O Dy O O O Dy Dy Dy O O O O Dy", "tags": "10111001000001111011110001100110010111100010001010000010110100100001101012122121121112211211112112221122221222212121212211221221111211122221121211111111111111111111", "positions_angstrom": [[6.886, 7.134, 11.39], [4.267, 9.809, 8.727], [1.884, 2.887, 10.48], [2.331, 1.499, 15.975], [3.597, 10.108, 14.414], [1.011, 0.326, 6.68], [6.202, 9.382, 6.806], [6.851, 10.426, 11.702], [4.406, 6.244, 7.148], [1.91, 1.123, 5.578], [3.037, 5.492, 7.539], [6.726, 3.792, 5.119], [10.164, 8.204, 6.567], [1.171, 6.794, 9.975], [5.0, 1.21, 15.807], [5.479, 9.739, 11.105], [8.616, 3.475, 11.389], [7.624, 4.59, 7.537], [9.377, 7.556, 16.227], [2.016, 6.481, 15.385], [3.444, 2.857, 11.059], [1.096, 1.582, 9.869], [8.337, 10.475, 7.797], [10.288, 6.881, 9.108], [7.386, 8.302, 8.845], [1.812, 3.967, 9.27], [8.052, 9.457, 11.115], [5.408, 3.419, 7.4], [9.9, 5.67, 8.102], [4.114, 9.568, 10.32], [6.719, 6.892, 13.011], [10.489, 1.35, 7.385], [3.357, 1.663, 6.105], [1.659, 8.024, 10.941], [8.288, 2.269, 6.465], [1.364, 7.714, 12.515], [3.316, 8.189, 10.794], [3.329, 4.789, 13.023], [7.835, 8.017, 10.392], [9.252, 4.658, 5.615], [2.946, 2.609, 7.386], [0.332, 9.541, 5.954], [0.957, 9.379, 10.329], [2.288, 4.052, 7.714], [7.985, 3.82, 6.147], [8.599, 2.178, 9.101], [7.698, 2.676, 10.344], [4.647, 9.438, 7.186], [1.712, 0.119, 9.565], [0.233, 6.815, 5.932], [1.908, 10.267, 7.904], [6.268, 4.406, 8.39], [8.918, 1.454, 7.703], [4.84, 5.424, 5.782], [2.941, 3.305, 12.584], [10.433, 8.205, 8.181], [3.038, 0.243, 10.513], [6.553, 3.728, 9.81], [7.622, 9.087, 7.46], [9.173, 7.114, 10.264], [4.16, 0.255, 6.333], [5.475, 5.844, 8.357], [3.568, 1.14, 14.939], [4.175, 7.852, 6.939], [10.364, 5.351, 6.57], [8.543, 8.26, 6.407], [1.026, 4.237, 6.713], [1.282, 2.697, 16.295], [6.915, 5.29, 13.383], [4.233, 2.712, 5.189], [7.0, 1.407, 11.056], [5.255, 3.833, 5.804], [5.542, 4.405, 16.463], [6.718, 0.807, 23.821], [7.068, 2.556, 19.812], [6.721, 4.307, 23.831], [1.467, 0.805, 23.822], [5.56, 0.851, 20.236], [2.762, 9.548, 23.453], [0.551, 9.441, 18.075], [6.798, 5.951, 19.833], [9.488, 2.555, 22.062], [5.49, 6.128, 18.341], [0.604, 2.637, 17.833], [5.76, 2.452, 18.254], [9.159, 7.807, 23.874], [6.766, 6.054, 21.869], [4.426, 4.27, 18.219], [5.578, 4.274, 20.132], [6.763, 9.557, 21.864], [1.71, 6.01, 19.689], [0.435, 0.861, 20.121], [2.956, 7.639, 19.569], [8.111, 4.366, 19.988], [6.767, 2.564, 21.867], [0.341, 5.94, 18.182], [9.359, 4.437, 18.369], [1.515, 6.051, 21.869], [2.765, 2.551, 23.455], [6.719, 7.808, 23.823], [4.599, 8.07, 18.215], [8.397, 2.597, 18.265], [8.014, 9.554, 23.448], [4.235, 9.55, 22.062], [0.101, 0.805, 22.348], [8.015, 2.553, 23.452], [0.052, 2.457, 15.244], [8.015, 6.054, 23.454], [2.763, 6.049, 23.457], [0.1, 7.804, 22.348], [3.908, 7.801, 23.879], [4.317, 0.863, 18.522], [3.913, 4.299, 23.881], [8.118, 0.845, 20.051], [5.349, 7.801, 22.352], [0.392, 7.782, 20.169], [4.237, 6.052, 22.069], [6.962, 9.736, 19.818], [1.466, 7.801, 23.824], [0.104, 4.304, 22.352], [3.265, 9.64, 18.088], [1.801, 9.496, 19.645], [9.159, 0.802, 23.873], [9.486, 9.555, 22.056], [5.757, 9.795, 18.223], [3.907, 0.796, 23.875], [1.517, 2.561, 21.868], [8.225, 6.389, 18.48], [0.336, 4.189, 20.135], [2.9, 0.801, 19.959], [8.545, 4.152, 13.211], [5.354, 4.304, 22.356], [2.993, 5.692, 17.478], [1.763, 2.597, 19.708], [8.462, 9.144, 18.683], [4.24, 2.554, 22.068], [1.513, 9.552, 21.865], [9.163, 4.302, 23.875], [5.349, 0.802, 22.349], [5.406, 7.876, 16.389], [9.837, 7.787, 18.099], [1.47, 4.304, 23.83], [8.354, 4.516, 16.6], [9.487, 6.054, 22.065], [3.394, 2.231, 13.724], [9.582, 0.684, 18.337], [9.274, 1.967, 15.294], [3.238, 2.581, 18.188], [5.873, 7.886, 20.127], [8.794, 1.082, 16.186], [2.258, 5.494, 16.303], [7.829, 7.608, 13.969], [6.956, 6.185, 16.362], [8.324, 2.586, 14.458], [9.91, 5.377, 13.655], [6.786, 10.409, 13.282], [10.061, 7.33, 14.221], [5.61, 9.464, 14.784], [3.159, 6.772, 13.546], [1.857, 4.181, 16.032], [1.338, 3.249, 12.008], [2.904, 4.404, 19.828], [5.268, 7.464, 13.512], [6.882, 2.674, 16.344]]}, "structure_after_r2SCAN": {"cell_angstrom": [10.5, 10.5, 29.0], "elements": "O O Si O O Si O Si Si O O O Si O O O O O O O O O O Si O O O O O Si Si O Si Si O O O O Si O O O O Si Si O Si Si Si O O Si Si O Si O O O Si O O O Si O Si O O Si O O O Si O O Hf O O O Hf O Hf O O O O O O Hf O O Hf O O O O O Hf O Hf O Hf O Hf O Hf Hf O Hf Hf Hf O Hf O O Hf O O Hf O Hf O Hf O O O O O O O O Hf Hf O Hf O O O O Hf O Hf O O O O Dy B O O O B O Dy O O O Dy Dy Dy O O O O Dy", "tags": "10111001000001111011110001100110010111100010001010000010110100100001101012122121121112211211112112221122221222212121212211221221111211122221121211111111111111111111", "positions_angstrom": [[6.835, 6.941, 11.098], [4.267, 9.809, 8.727], [1.881, 2.909, 10.386], [1.932, 1.295, 15.142], [3.455, 9.942, 13.806], [1.011, 0.326, 6.68], [6.202, 9.382, 6.806], [6.82, 10.417, 11.683], [4.406, 6.244, 7.148], [1.91, 1.123, 5.578], [3.037, 5.492, 7.539], [6.726, 3.792, 5.119], [10.164, 8.204, 6.567], [1.213, 6.774, 9.883], [4.62, 0.941, 15.478], [5.475, 9.693, 11.09], [8.558, 3.48, 11.445], [7.624, 4.59, 7.537], [9.326, 7.464, 15.589], [1.831, 6.396, 14.989], [3.492, 2.894, 10.792], [1.095, 1.593, 9.837], [8.337, 10.475, 7.797], [10.288, 6.881, 9.108], [7.386, 8.302, 8.845], [1.72, 4.01, 9.226], [8.002, 9.356, 11.202], [5.408, 3.419, 7.4], [9.9, 5.67, 8.102], [4.116, 9.568, 10.302], [6.63, 6.761, 12.692], [10.489, 1.35, 7.385], [3.357, 1.663, 6.105], [1.675, 8.044, 10.787], [8.288, 2.269, 6.465], [1.354, 7.766, 12.341], [3.322, 8.167, 10.685], [3.558, 4.797, 12.79], [7.829, 7.983, 10.349], [9.252, 4.658, 5.615], [2.946, 2.609, 7.386], [0.332, 9.541, 5.954], [0.939, 9.394, 10.251], [2.288, 4.052, 7.714], [7.985, 3.82, 6.147], [8.599, 2.178, 9.101], [7.704, 2.676, 10.36], [4.647, 9.438, 7.186], [1.717, 0.14, 9.541], [0.233, 6.815, 5.932], [1.908, 10.267, 7.904], [6.268, 4.406, 8.39], [8.918, 1.454, 7.703], [4.84, 5.424, 5.782], [3.104, 3.346, 12.34], [10.433, 8.205, 8.181], [3.027, 0.229, 10.525], [6.543, 3.704, 9.803], [7.622, 9.087, 7.46], [9.241, 7.177, 10.314], [4.16, 0.255, 6.333], [5.475, 5.844, 8.357], [3.346, 0.941, 14.384], [4.175, 7.852, 6.939], [10.364, 5.351, 6.57], [8.543, 8.26, 6.407], [1.026, 4.237, 6.713], [0.984, 2.572, 15.486], [6.962, 5.23, 13.292], [4.233, 2.712, 5.189], [7.012, 1.355, 10.991], [5.255, 3.833, 5.804], [5.409, 4.238, 15.845], [6.576, 0.592, 23.034], [6.904, 2.351, 19.007], [6.579, 4.091, 23.044], [1.325, 0.59, 23.034], [5.386, 0.609, 19.438], [2.62, 9.332, 22.665], [0.383, 9.227, 17.377], [6.629, 5.727, 19.042], [9.346, 2.34, 21.275], [5.143, 5.884, 17.775], [0.316, 2.505, 17.019], [5.504, 2.27, 17.555], [9.017, 7.592, 23.086], [6.624, 5.838, 21.082], [4.225, 4.017, 17.597], [5.46, 4.031, 19.41], [6.621, 9.342, 21.077], [1.543, 5.727, 18.897], [0.254, 0.683, 19.344], [2.755, 7.417, 18.853], [7.971, 4.127, 19.111], [6.625, 2.348, 21.08], [0.108, 5.684, 17.426], [9.164, 4.191, 17.462], [1.373, 5.836, 21.082], [2.623, 2.336, 22.668], [6.577, 7.593, 23.035], [4.39, 7.817, 17.572], [8.082, 2.383, 17.28], [7.872, 9.338, 22.66], [4.093, 9.334, 21.275], [-0.041, 0.59, 21.56], [7.873, 2.338, 22.664], [-0.298, 2.503, 14.42], [7.873, 5.839, 22.667], [2.621, 5.834, 22.67], [-0.042, 7.589, 21.561], [3.766, 7.586, 23.092], [4.131, 0.649, 17.715], [3.771, 4.084, 23.094], [7.949, 0.656, 19.214], [5.207, 7.586, 21.564], [0.226, 7.522, 19.409], [4.095, 5.836, 21.281], [6.768, 9.54, 19.02], [1.324, 7.586, 23.037], [-0.038, 4.089, 21.565], [3.09, 9.406, 17.351], [1.65, 9.278, 18.893], [9.017, 0.586, 23.085], [9.344, 9.34, 21.269], [5.61, 9.561, 17.35], [3.765, 0.581, 23.088], [1.375, 2.346, 21.081], [7.97, 6.12, 17.582], [0.173, 3.965, 19.338], [2.724, 0.587, 19.187], [8.719, 4.084, 13.338], [5.212, 4.088, 21.568], [2.676, 5.339, 16.952], [1.565, 2.362, 18.943], [8.285, 8.911, 17.965], [4.098, 2.338, 21.281], [1.371, 9.337, 21.078], [9.021, 4.087, 23.088], [5.207, 0.586, 21.562], [5.021, 7.473, 15.737], [9.66, 7.566, 17.435], [1.328, 4.088, 23.042], [8.305, 4.344, 15.551], [9.345, 5.839, 21.278], [3.605, 2.195, 13.377], [9.414, 0.434, 17.55], [9.072, 1.617, 14.563], [2.975, 2.36, 17.401], [5.731, 7.697, 19.352], [9.018, 0.568, 15.382], [1.999, 5.292, 15.726], [7.624, 7.634, 13.639], [6.792, 6.007, 15.51], [7.988, 2.158, 13.91], [9.936, 5.535, 13.244], [6.666, 10.443, 13.257], [9.901, 7.535, 13.59], [5.415, 9.276, 14.487], [3.098, 6.762, 13.315], [1.634, 4.022, 15.264], [1.461, 3.275, 11.941], [2.761, 4.127, 19.204], [5.184, 7.345, 13.127], [6.52, 2.46, 15.573]]}, "notes_on_the_results": {"known_limit": "Where our DFT code holds a lanthanide's 4f shell in the core, it uses pslibrary's PAW files with an added f projector. That projector was set by agreement with VASP, so a repeat in VASP isn't wholly independent. "}, "run_times": ["melt and quench of 2 cells with the learned potential PET-MAD, 64 runs (164 atoms): 3,274 to 5,510 s each on 4 vCPUs (AMD EPYC).", "r²SCAN relaxation in our DFT code, 128 runs (164 atoms): 138 to 979 s each on 16 vCPUs (AMD EPYC, Intel Xeon).", "HSE06 single point in our DFT code, 4 runs (164 atoms): 504 to 807 s each on 16 vCPUs (AMD EPYC)."]}